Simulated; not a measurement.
{"formula": "Ni5PdTe8", "space_group": "F-43m", "property": "plasma frequency and Fermi velocity", "method": {"name": "r²SCAN", "program": "The DFT code and BoltzTraP2 26.3.1", "known_error": "In our tests on 28 metals, its plasma frequencies missed the measured ones by 13% in the median and were mostly too high, most of all in the magnets Fe and FeSn, at 1.7 and 2.6 times the measured."}, "notes": ["BoltzTraP2 interpolated the bands from 35 irreducible k-points. The sums over the Fermi surface are at 300 K, without spin–orbit coupling. The plasma frequency is Drude's, unscreened. All electrons are taken to have one mean free path λ, which isn't calculated. Correlations that make electrons heavier are left out.", "These are the figures of the magnetic order that is given, and can change much with that order."], "caution": "The crystal's structure or ground state is in some doubt; see the notes after the results.", "values": {"plasma_frequency_eV": 3.55, "rms_fermi_velocity_1e5_m_per_s": 4.57, "resistivity_times_mean_free_path_1e-16_ohm_m2": 20.2, "spin_polarisation_of_current_percent": 13}, "structure": {"cell": {"a": 10.774}, "sites": [["Ni", "4a", 0, 0, 0], ["Ni", "16e", 0.6254, 0.6254, 0.6254], ["Pd", "4c", 0.25, 0.25, 0.25], ["Te", "16e", 0.3881, 0.3881, 0.3881], ["Te", "16e", 0.8668, 0.8668, 0.8668]], "relaxed_in": "r²SCAN", "starting_structure": "a calculated one from the Alexandria database"}, "ground_state": {"method": "r²SCAN", "program": "dft", "energy_above_hull_meV_per_atom": 4, "magnetic_order": "ferromagnetic", "kind_of_order_is_decided_in_this_method": false}, "notes_on_the_results": {"notes": ["The mean plasma frequency is 2.67 eV for the majority spin and 2.34 eV for the minority spin, which add in squares. In these sums the two spins have 0.28 and 0.24 states per eV and atom, with root-mean-square velocities of 4.66 and 4.46 × 10⁵ m/s. With one relaxation time, the current's spin polarisation is 13%, in favour of the majority spin.", "The remaining notes are on the crystal's structure and ground state.", "The magnetic order is undecided, since the lowest states are too close to rank with confidence. DFT often gives a metal weak moments that the real one lacks, so this one's may not be real."]}, "run_times": {"this_property": ["r²SCAN single point with band energies, 3 runs (14 atoms, 7×7×7 k-mesh, spin-polarised): from 27 s (bands at 16 k-points) to 3.1 min (bands at 320 k-points) on 16 vCPUs (AMD EPYC), summing to 4.1 min.", "BoltzTraP2, band interpolation and Boltzmann transport, 2 runs (14 atoms, 15 bands): 11 s (16 irreducible k-points) and 11 s (35 irreducible k-points) on 4 vCPUs (AMD EPYC).", "Together these used 67 vCPU-minutes."]}}